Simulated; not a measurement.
{"formula": "CuPtS4", "space_group": "C2/c", "property": "Bader charges", "method": {"name": "r²SCAN+rVV10, with Bader's analysis of the density", "program": "our DFT code", "known_error": "In our tests on over 100 crystals, our DFT code's and VASP's mean charges of an element differed by 0.01 e in the median, and by about 0.3 e at most, in perchlorates, where our DFT code's match a calculation with all the electrons."}, "notes": ["A Bader charge is not an oxidation state: in a salt it's usually smaller, and in an alloy it also counts how the atoms share the space.", "Our own script averages the atoms' charges, and gives any maximum of the density on a bond between two like atoms of a non-metal or metalloid to those atoms.", "Electrons between the atoms, as in an electride, count as an atom's unless the density has a maximum there.", "The values leave out spin–orbit coupling."], "caution": "The crystal's structure or ground state is in some doubt; see the notes after the results.", "values": {"mean_charges_e": {"Cu": 0.65, "Pt": 0.31, "S": -0.24}, "mean_basin_volumes_Å3": {"Cu": 13.7, "Pt": 23.9, "S": 22.1}}, "structure": {"cell": {"a": 12.09, "b": 8.763, "c": 5.447, "beta": 115.51}, "sites": [["Cu", "4e", 0, 0.2206, 0.25], ["Pt", "4c", 0.25, 0.25, 0], ["S", "8f", 0.0695, 0.1413, 0.9482], ["S", "8f", 0.1863, 0.309, 0.5474]], "relaxed_in": "r²SCAN+rVV10", "starting_structure": "a calculated one from the Alexandria database"}, "ground_state": {"method": "r²SCAN+rVV10", "program": "our DFT code", "energy_above_hull_meV_per_atom": 146, "magnetic_order": "antiferromagnetic"}, "notes_on_the_results": {"notes": ["The basins leave out 3% of the cell, where the density is under 0.001 electrons per bohr³.", "The remaining notes are on the crystal's structure and ground state.", "Only some starts reach its moments, and DFT often gives such a metal moments that the real one lacks, so this one's may not be real.", "The ground state's bands, in r²SCAN+rVV10, touch or overlap only slightly, and that functional can close a real gap."]}, "run_times": {"this_property": ["Our DFT code, r²SCAN+rVV10 single point with Bader charges (12 atoms, 320 k-points, spin-polarised): 77 s on 16 vCPUs (AMD EPYC)."]}}